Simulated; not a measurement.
{"formula": "Y2PdSi3", "space_group": "Fmmm", "property": "surface energy and work function", "of": {"face": "(0 0 1)", "termination": "half a plane of Y, with 2 Si at 1.17 Å beneath it as cut"}, "method": {"name": "r²SCAN on a slab", "program": "dft", "known_error": "In our r²SCAN tests, work functions were 0.2 eV too low on average and up to 0.7 (37 faces of 16 crystals), and five elements' mean surface energies within 21% of measurement; compounds' are untested."}, "notes": ["The surface stress is rough: in our test on one face of a metal, it went from 0.8 to 1.9 N/m with the mesh and the thickness.", "The cut leaves half of one plane on each side, and a face that ends in a whole plane can have very different values.", "The cut breaks 30.1 Y–Si (3.07 to 3.14 Å), 6.0 Si–Si (2.34 Å) and 6.0 Y–Pd (3.14 Å) bonds per nm², for the two new faces together.", "The slab is bare and stoichiometric. A learned potential (PET-OMat) chose its cut and starting positions, from which r²SCAN relaxed it. A reconstruction may have been missed, and no other thickness was tried."], "structure": {"cell": {"a": 8.179, "b": 8.123, "c": 14.066}, "sites": [["Y", "8f", 0.25, 0.25, 0.25], ["Y", "8g", 0.2446, 0, 0], ["Pd", "8i", 0, 0, 0.3331], ["Si", "8i", 0, 0, 0.1658], ["Si", "16m", 0, 0.2505, 0.0831]], "relaxed_in": "r²SCAN", "starting_structure": "a calculated one from the Alexandria database", "slab": {"atoms": 48, "thickness_A": 14.1, "surface_cell": {"a": 8.12, "b": 8.18, "gamma": 90.0}}}, "values": {"surface_energy_J_per_m2": 1.7, "work_function_eV": 2.93, "tensile_surface_stress_averaged_over_directions_N_per_m": 0.7, "outer_atoms_move_out_from_slab_middle_A": {"Y": -0.21}}, "ground_state": {"method": "r²SCAN", "program": "dft", "energy_above_hull_meV_per_atom": 0, "magnetic_order": "none"}, "notes_on_the_results": {"notes": ["Another cut of this face gives 1.84 J/m², as the mean of its two sides."]}, "run_times": {"this_property": ["The learned potential PET-OMat, first guess at the structure, which DFT may not use (12 atoms): 12 s on 4 vCPUs (AMD EPYC).", "The learned potential PET-OMat, screening and relaxations of candidate slabs, 3 runs (at most 112 atoms): from 42 s (1 face) to 3.4 min (13 faces) on 16 vCPUs, summing to 4.8 min.", "r²SCAN relaxation in a fixed cell, 6 runs (cell with vacuum): from 36 s (48 atoms, 25 k-points, 5 steps) to 2.0 min (36 atoms, 25 k-points, 7 steps) on 16 vCPUs (Intel Xeon), summing to 6.7 min.", "r²SCAN single point, 10 runs: from 26 s (12 atoms, 784 k-points) to 86 s (36 atoms, 49 k-points, cell with vacuum) on 16 vCPUs (Intel Xeon), summing to 9.6 min.", "Together these used 5.6 vCPU-hours.", "These runs were for 6 cuts of its faces together."]}}